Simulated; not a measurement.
{"formula": "CrNi6Au", "space_group": "P4/mmm", "property": "Mössbauer parameters", "of": {"nucleus": "197Au"}, "method": {"name": "r²SCAN", "program": "dft", "known_error": "Those of linear gold(I) were 11 to 38% too small, and those of square-planar gold(III) up to 1.9 mm/s off, most of all where the measured one is near zero. These runs use the DFT code's usual PAW data, as the ground state did."}, "notes": ["The hyperfine field rests on the calculated magnetic order, leaves out its orbital and dipolar parts, which can be as large, and isn't given as a value. It has hardly been tested at this nucleus, and may be several times off.", "Spin–orbit coupling is left out, which can move the gradients at and beside Au. In our tests it moved some heavy elements' by next to nothing, and Bi's in Bi₂Se₃ by over half.", "The gradients are those of the magnetic state, whose order, uneven filling of the orbitals or slight distortion can give a site a gradient or an asymmetry that the structure's symmetry forbids.", "A range runs over a site's atoms, which the magnetic state makes differ.", "The line was fitted to shifts from −1.47 to +2.45 mm/s, so one outside that range may be further off.", "The remaining notes are on the crystal's structure and ground state.", "r²SCAN puts the magnetic metals Cr, Fe and Co too low in energy beside many of their compounds, so one that has been made can seem unstable, most of all where that element is among its competing phases.", "r²SCAN can give a metal moments that are too large, or that the real one lacks, and can choose the wrong order."], "structure": {"cell": {"a": 3.59, "c": 7.225}, "sites": [["Cr", "1a", 0, 0, 0], ["Ni", "1c", 0.5, 0.5, 0], ["Ni", "1d", 0.5, 0.5, 0.5], ["Ni", "4i", 0, 0.5, 0.2373], ["Au", "1b", 0, 0, 0.5]], "relaxed_in": "r²SCAN", "starting_structure": "a guess, made by putting other elements into a known structure and scaling its cell"}, "values": {"sites": {"Au": {"isomer_shift_mm_per_s": null, "quadrupole_splitting_mm_per_s": {"from": -0.21, "to": 0.08}, "Vzz_1e21_V_per_m2": {"from": -1.98, "to": 0.79}, "asymmetry": 0, "Vzz_axis": "along c", "contact_hyperfine_field_T": null}}}, "ground_state": {"method": "r²SCAN", "program": "dft", "energy_above_hull_meV_per_atom": 108, "magnetic_order": "ferrimagnetic"}, "notes_on_the_results": {"notes": ["The parameters are for atoms at rest. Velocities are for the γ ray of 77.3 keV. The splitting has the sign of eQVzz, for the ground level's tabulated quadrupole moment Q of +547 mb (Stone, IAEA, INDC(NDS)-0833, 2021).", "At Au the isomer shift comes out as +3.60 to +3.85 mm/s.", "At Au, a coarser mesh of k-points changes the quadrupole splitting by 0.01 mm/s.", "At Au the calculation gives a contact hyperfine field of −31.7 to −15.7 T, counted as positive along the crystal's net spin moment.", "By Löwdin's projections in the DFT code, Au's d orbitals hold 9.67 electrons, and dxy + dx²−y² − (dxz + dyz)/2 − dz² is −0.02, with z along the axis of Vzz. These counts move charge from anions to cations, so they compare only between sites with like neighbours, and to about 0.03 electron. A positive imbalance makes Vzz more positive, but uneven p orbitals, which aren't counted, often outweigh it.", "The isomer shift is against a source in Pt, from the density at the nucleus by a straight line that is fitted to the measured shifts of 12 sites. It misses those by nearly a fifth of their range, so the shift isn't given as a value."]}, "run_times": {"this_property": ["r²SCAN single point with electric field gradients (16 atoms, 972 k-points, spin-polarised): 62 s on 16 vCPUs (Intel Xeon).", "r²SCAN single point with electric field gradients on a coarser k-mesh as a check (16 atoms, 490 k-points, spin-polarised): 4.7 min on 4 vCPUs (Intel Xeon).", "r²SCAN single point (16 atoms, 490 k-points, spin-polarised): 62 s on 16 vCPUs (AMD EPYC).", "Together these used 52 vCPU-minutes."]}}